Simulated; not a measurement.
{"formula": "Na3Bi2ScS6", "space_group": "C2/m", "property": "band gap", "method": {"name": "HSE06, without phonons or spin–orbit coupling, but for the values that name the coupling", "program": "dft", "known_error": "In our tests on 56 compounds of Tl, Pb or Bi, HSE06 without spin–orbit coupling missed the measured gap by 0.5 eV on average, and was usually too wide."}, "notes": ["HSE06's band edges were sought on its k-mesh, at points where the ground state's bands lie at or near their edges, and where its own levels pointed to a narrower gap. So a place that symmetry doesn't fix is usually taken from those bands, and is only rough.", "The change that spin–orbit coupling makes to the gap is from HSE06 made self-consistent with it.", "In our tests on 16 gaps under 4 eV, HSE06 with the coupling was 0.2 eV narrower than measured on average, and it can be 1 eV narrower in an ionic crystal.", "Coordinates of k are in the reciprocal axes of the conventional cell."], "values": {"band_gap_eV": 2.56, "gap_type": "indirect", "valence_top_at": "zone-boundary point k = (0, 1, 0)", "conduction_bottom_at": "Γ", "least_direct_gap_eV": 2.77, "least_direct_gap_at": "near k = (0.03, 0, 0.15)", "band_gap_with_spin_orbit_eV": 1.98, "least_direct_gap_with_spin_orbit_eV": 2.2}, "structure": {"cell": {"a": 6.874, "b": 11.914, "c": 7.035, "beta": 109.12}, "sites": [["Na", "2a", 0, 0, 0], ["Na", "4g", 0, 0.3289, 0], ["Bi", "4h", 0, 0.166, 0.5], ["Sc", "2d", 0, 0.5, 0.5], ["S", "4i", 0.2637, 0, 0.7285], ["S", "8j", 0.2334, 0.3435, 0.7297]], "relaxed_in": "r²SCAN", "starting_structure": "a calculated one from the Alexandria database"}, "ground_state": {"method": "r²SCAN", "program": "dft", "energy_above_hull_meV_per_atom": 10, "band_gap_eV": 2.24, "band_gap_with_spin_orbit_eV": 1.68, "magnetic_order": "none"}, "run_times": {"this_property": ["HSE06 single point with band energies, 2 runs (12 atoms): 14 s (18 k-points, bands at 3 k-points) and 31 s (36 k-points, bands at 5 k-points) on 16 vCPUs (Intel Xeon).", "HSE06+SOC single point with band energies (12 atoms, 18 k-points, bands at 3 k-points): 81 s on 16 vCPUs (Intel Xeon).", "Together these used 34 vCPU-minutes."]}}